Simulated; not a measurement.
{"formula": "CaZrGeO5", "space_group": "P-1", "property": "spin–orbit splittings at the band edges", "method": {"name": "r²SCAN with spin–orbit coupling", "program": "dft", "known_error": "In our tests on 11 semiconductors with no atom heavier than tellurium, r²SCAN's split-off energies were typically 5% under the measured ones (in Carrier and Wei, arXiv:cond-mat/0403409), while its gaps are usually too narrow, and its spin splittings have had only one test against measurement (Sakano et al., arXiv:1205.3005)."}, "notes": ["The bands, and so the gap, were made self-consistent with spin–orbit coupling, with no atom moved.", "The crystal has an inversion, which with time reversal keeps every level twofold, so no band's spins are split.", "Coordinates of k are in the reciprocal axes of the conventional cell.", "The remaining notes are on the crystal's structure and ground state.", "The gap in r²SCAN is typically 20 to 30% too narrow, by our tests."], "values": {"r²SCAN_gap_without_the_coupling_eV": 4.53, "r²SCAN_gap_with_the_coupling_eV": 4.53, "valence_top_at": "near k = (0.48, −0.12, 0)", "conduction_bottom_at": "Γ", "valence_spin_splitting_meV": 0, "valence_spin_splitting_coefficient_α_eV_Å": 0, "conduction_spin_splitting_meV": 0, "conduction_spin_splitting_coefficient_α_eV_Å": 0}, "structure": {"cell": {"a": 5.579, "b": 5.79, "c": 7.47, "alpha": 104.41, "beta": 101.8, "gamma": 107.27}, "sites": [["Ca", "2i", 0.346, 0.6808, 0.2051], ["Zr", "1a", 0, 0, 0], ["Zr", "1b", 0, 0, 0.5], ["Ge", "2i", 0.3148, 0.6747, 0.7508], ["O", "2i", 0.0736, 0.6628, 0.8729], ["O", "2i", 0.1028, 0.9303, 0.2509], ["O", "2i", 0.2828, 0.3748, 0.6044], ["O", "2i", 0.3113, 0.8912, 0.6253], ["O", "2i", 0.3974, 0.2461, 0.0568]], "relaxed_in": "r²SCAN", "starting_structure": "a calculated one from the Materials Project"}, "ground_state": {"method": "r²SCAN", "program": "dft", "energy_above_hull_meV_per_atom": 10, "magnetic_order": "none"}, "notes_on_the_results": {"notes": ["Without the coupling, neither edge is a threefold level that lies clear of the other bands, so no split-off energy is given."]}, "run_times": {"this_property": ["r²SCAN+SOC single point with band energies (16 atoms, 48 k-points, with a search for the band edges): 4.4 min on 16 vCPUs (AMD EPYC)."]}}